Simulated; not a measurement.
{"material": "amorphous Zr₀.₉P₀.₁O₂.₀₅ on 4H-SiC", "family": "amorphous insulators on GaN and silicon carbide", "design": {"channel": "4H-SiC", "host": "Zr", "guest": "P", "share": 0.1, "nitrogen": 0}, "what": "one cell of amorphous Zr₀.₉P₀.₁O₂.₀₅", "formula": "Zr31O72P4", "method": "Quenched from the melt with the learned potential PET-MAD, which also gave the vibrations, and relaxed with its cell in r²SCAN (our DFT code). The gap with vibrations is from one snapshot, so its difference from the gap at rest is noisy. A gap is at Γ. It passes over one filled level for every 20 anions, and up to as many empty ones that are spread over fewer than ten atoms. The optical permittivity is from r²SCAN in VASP.", "check_against_measurements": {"summary": "Barriers for holes were compared with 18 photoemission values from three groups, mostly of simple oxides on GaN. A change of insulator within one group's values was 0.63 eV off, against 1.03 eV for predicting no change, but among the metal oxides alone it was hardly better than predicting no change. Barriers for electrons failed the same check (1.6 eV off, no better than no change), and oxynitrides, the interface's own dipole and the other properties are unchecked.", "properties": {"barrier for holes": {"bar": "missed, with an error in a change of 0.63 eV, where 0.5 was allowed and predicting no change gives 1.03", "least_change_taken_as_resolved": "0.65 eV"}}, "failed": {"barrier for electrons": "an error in a change of 1.63 eV, against a bar of 0.50 and 1.60 for predicting no change"}}, "known_limit": "Against 12 measured cases on GaN and SiC, ten of this method's conduction edges were within about 0.8 eV, as often high as low. MgO's was about 3 eV too low, and that of an oxide of Al and Ti 1.5 eV too high. So a change in the barrier for electrons between insulators was no better than predicting none.", "caveats": ["By our own rule, a cell is partly crystallised if its cations' strongest Bragg peak is over half a perfect crystal's. Glassy ones have 0.15 to 0.4 of it, and some lie between.", "The hybrid's gaps of these glasses can miss those of real films by about 2 eV either way. Silica's is 9.9 eV against a measured 8.9 (Afanas'ev and Stesmans, 2000), and MgO's barriers on GaN are 2.3 eV for holes and 0.1 for electrons, against a measured 1.2 and 2.8 (Supardan and colleagues, 2019)."], "quench_ps": 13.8, "partly_crystallised": false, "density_g_cm3": 4.742, "optical_permittivity_zz": 4.084, "gap_ev": {"r2scan": 4.098, "hse06": 5.162, "dielectric_dependent_pbe0": 5.882, "dielectric_dependent_pbe0_with_vibrations": 5.665}, "cations": {"P": {"anions_around": 4.0, "median_bond_angstrom": 1.526}, "Zr": {"anions_around": 6.29, "median_bond_angstrom": 2.136}}, "largest_force_left_ev_angstrom": 0.034, "structure_from_learned_potential": {"lattice_angstrom": [[11.275, 0.0, 0.0], [0.0, 11.275, 0.0], [0.0, 0.0, 11.275]], "sites_fractional": [["O", 0.0554, 0.4962, 0.7237], ["O", 0.2787, 0.5777, 0.421], ["O", 0.3104, 0.5803, 0.1957], ["O", 0.1784, 0.3308, 0.86], ["O", 0.6156, 0.3415, 0.7742], ["O", 0.8861, 0.0377, 0.0776], ["O", 0.8585, 0.2957, 0.1404], ["Zr", 0.9794, 0.0253, 0.2448], ["Zr", 0.1238, 0.2282, 0.4641], ["O", 0.2456, 0.362, 0.1657], ["Zr", 0.5864, 0.419, 0.9362], ["O", 0.0866, 0.4096, 0.4192], ["O", 0.5979, 0.9687, 0.9579], ["Zr", 0.7672, 0.9, 0.017], ["Zr", 0.9625, 0.4336, 0.5649], ["O", 0.9322, 0.8394, 0.9684], ["Zr", 0.1349, 0.168, 0.7752], ["O", 0.9397, 0.8696, 0.2974], ["O", 0.6162, 0.7358, 0.7039], ["O", 0.0323, 0.6867, 0.8357], ["Zr", 0.4563, 0.2425, 0.7155], ["Zr", 0.4322, 0.6946, 0.3866], ["Zr", 0.366, 0.462, 0.5354], ["O", 0.0017, 0.0517, 0.4446], ["O", 0.6754, 0.9553, 0.7475], ["O", 0.1951, 0.5353, 0.9651], ["Zr", 0.153, 0.5208, 0.2909], ["O", 0.7443, 0.4808, 0.9917], ["O", 0.4575, 0.5135, 0.0372], ["O", 0.9556, 0.3887, 0.9592], ["P", 0.6723, 0.6743, 0.8137], ["O", 0.8502, 0.6104, 0.2618], ["O", 0.3459, 0.0825, 0.0549], ["O", 0.5258, 0.7824, 0.2744], ["Zr", 0.507, 0.1473, 0.0105], ["O", 0.4537, 0.0181, 0.3579], ["Zr", 0.3269, 0.6508, 0.0229], ["O", 0.0413, 0.8456, 0.5267], ["O", 0.5077, 0.3381, 0.5395], ["P", 0.0117, 0.7301, 0.9623], ["O", 0.5794, 0.5803, 0.8419], ["O", 0.15, 0.9973, 0.1657], ["O", 0.2859, 0.8254, 0.6274], ["Zr", 0.2329, 0.1684, 0.1844], ["Zr", 0.1689, 0.7056, 0.5135], ["Zr", 0.422, 0.4184, 0.1882], ["P", 0.0011, 0.9707, 0.5587], ["O", 0.0819, 0.0308, 0.646], ["O", 0.8579, 0.397, 0.7226], ["O", 0.4626, 0.1008, 0.5775], ["Zr", 0.913, 0.713, 0.3832], ["O", 0.734, 0.2071, 0.942], ["Zr", 0.4173, 0.7225, 0.6929], ["Zr", 0.3585, 0.9562, 0.5124], ["O", 0.004, 0.6122, 0.5236], ["O", 0.2574, 0.5956, 0.6335], ["O", 0.9402, 0.6242, 0.0158], ["O", 0.6429, 0.2353, 0.3851], ["O", 0.4767, 0.6096, 0.5501], ["O", 0.3, 0.1667, 0.7254], ["O", 0.7916, 0.627, 0.7724], ["O", 0.261, 0.0971, 0.4461], ["Zr", 0.2248, 0.9369, 0.0145], ["Zr", 0.5997, 0.9432, 0.2808], ["O", 0.0945, 0.2827, 0.6286], ["O", 0.0987, 0.2044, 0.0514], ["O", 0.6872, 0.9767, 0.4328], ["O", 0.4494, 0.2846, 0.9123], ["O", 0.0352, 0.4707, 0.1668], ["O", 0.0948, 0.6786, 0.3341], ["Zr", 0.922, 0.5245, 0.8408], ["Zr", 0.7065, 0.2366, 0.2101], ["O", 0.0899, 0.1832, 0.2871], ["O", 0.7152, 0.1729, 0.6185], ["O", 0.606, 0.0868, 0.1608], ["O", 0.5057, 0.8356, 0.5258], ["O", 0.5653, 0.3126, 0.1009], ["O", 0.161, 0.0191, 0.8811], ["O", 0.2963, 0.3174, 0.448], ["Zr", 0.8072, 0.1289, 0.4744], ["O", 0.7751, 0.7481, 0.4942], ["O", 0.7902, 0.4706, 0.503], ["Zr", 0.6849, 0.8648, 0.5744], ["O", 0.7235, 0.8614, 0.1688], ["Zr", 0.1233, 0.3817, 0.0269], ["O", 0.9183, 0.2636, 0.4888], ["O", 0.3585, 0.4041, 0.7066], ["O", 0.3582, 0.8192, 0.0307], ["O", 0.2968, 0.8078, 0.4071], ["O", 0.6927, 0.7585, 0.9177], ["Zr", 0.7721, 0.2486, 0.7621], ["Zr", 0.6502, 0.4173, 0.4265], ["Zr", 0.4372, 0.1955, 0.4239], ["Zr", 0.9121, 0.1955, 0.9952], ["O", 0.9403, 0.177, 0.8205], ["P", 0.564, 0.9676, 0.8224], ["O", 0.8669, 0.9741, 0.5906], ["O", 0.5203, 0.0983, 0.8209], ["O", 0.4875, 0.4891, 0.3453], ["O", 0.3458, 0.6431, 0.8374], ["O", 0.4634, 0.8845, 0.7915], ["O", 0.4017, 0.2351, 0.2461], ["Zr", 0.2237, 0.4972, 0.7879], ["O", 0.8234, 0.1157, 0.292], ["Zr", 0.853, 0.4847, 0.1372], ["O", 0.1316, 0.7616, 0.0225], ["O", 0.7115, 0.4173, 0.2584]]}, "structure_after_r2scan": {"lattice_angstrom": [[11.036, -0.24, -0.061], [-0.24, 11.219, -0.055], [-0.061, -0.055, 11.611]], "sites_fractional": [["O", 0.0617, 0.501, 0.7264], ["O", 0.2686, 0.5663, 0.4258], ["O", 0.3238, 0.5945, 0.2047], ["O", 0.1777, 0.3312, 0.86], ["O", 0.6191, 0.3385, 0.7752], ["O", 0.881, 0.0384, 0.0797], ["O", 0.8526, 0.2929, 0.1396], ["Zr", 0.9721, 0.0234, 0.2448], ["Zr", 0.1222, 0.2272, 0.4654], ["O", 0.249, 0.3686, 0.1611], ["Zr", 0.5825, 0.4175, 0.935], ["O", 0.0808, 0.4065, 0.4148], ["O", 0.6019, 0.9708, 0.9552], ["Zr", 0.7651, 0.8942, 0.017], ["Zr", 0.9673, 0.4321, 0.5679], ["O", 0.9372, 0.838, 0.9804], ["Zr", 0.1307, 0.1651, 0.7739], ["O", 0.9348, 0.8659, 0.297], ["O", 0.6196, 0.7276, 0.7038], ["O", 0.0301, 0.691, 0.8412], ["Zr", 0.4582, 0.2421, 0.7134], ["Zr", 0.4179, 0.6748, 0.3535], ["Zr", 0.3721, 0.4685, 0.5395], ["O", 0.993, 0.0498, 0.4443], ["O", 0.6824, 0.953, 0.7537], ["O", 0.1987, 0.538, 0.9612], ["Zr", 0.1487, 0.5164, 0.2919], ["O", 0.7432, 0.479, 0.9938], ["O", 0.4577, 0.5148, 0.0367], ["O", 0.9539, 0.3847, 0.9563], ["P", 0.6721, 0.6672, 0.8115], ["O", 0.8481, 0.6093, 0.2597], ["O", 0.3446, 0.0895, 0.0571], ["O", 0.5311, 0.7905, 0.2905], ["Zr", 0.5138, 0.1449, 0.0033], ["O", 0.4614, 0.0219, 0.3642], ["Zr", 0.3342, 0.6587, 0.0153], ["O", 0.0385, 0.8447, 0.5186], ["O", 0.516, 0.3517, 0.5338], ["P", 0.0131, 0.729, 0.9661], ["O", 0.5766, 0.5703, 0.838], ["O", 0.1429, 0.9991, 0.1603], ["O", 0.2778, 0.8297, 0.6209], ["Zr", 0.229, 0.1724, 0.1818], ["Zr", 0.172, 0.7037, 0.5134], ["Zr", 0.4303, 0.4183, 0.1851], ["P", 0.9998, 0.9684, 0.554], ["O", 0.0858, 0.0318, 0.638], ["O", 0.8613, 0.3912, 0.721], ["O", 0.4573, 0.1161, 0.5776], ["Zr", 0.9109, 0.7105, 0.3849], ["O", 0.7246, 0.2038, 0.9405], ["Zr", 0.4167, 0.7339, 0.6819], ["Zr", 0.3609, 0.9547, 0.5055], ["O", 0.0082, 0.6103, 0.5269], ["O", 0.2669, 0.5992, 0.6357], ["O", 0.9421, 0.619, 0.0154], ["O", 0.6467, 0.2368, 0.3895], ["O", 0.4732, 0.6281, 0.5287], ["O", 0.2983, 0.1661, 0.7333], ["O", 0.7929, 0.6195, 0.7752], ["O", 0.2596, 0.0964, 0.4463], ["Zr", 0.2236, 0.9422, 0.0144], ["Zr", 0.6098, 0.9509, 0.2837], ["O", 0.0958, 0.284, 0.6271], ["O", 0.0937, 0.2077, 0.0552], ["O", 0.6898, 0.9688, 0.44], ["O", 0.4498, 0.2794, 0.9089], ["O", 0.0358, 0.4674, 0.1614], ["O", 0.0925, 0.6728, 0.3366], ["Zr", 0.9253, 0.5209, 0.8406], ["Zr", 0.7008, 0.2353, 0.2151], ["O", 0.0892, 0.1802, 0.2887], ["O", 0.7144, 0.166, 0.6192], ["O", 0.5973, 0.0881, 0.159], ["O", 0.5075, 0.865, 0.5673], ["O", 0.5621, 0.3102, 0.0978], ["O", 0.1557, 0.0223, 0.8844], ["O", 0.2947, 0.3203, 0.4574], ["Zr", 0.7991, 0.1286, 0.4744], ["O", 0.7731, 0.743, 0.493], ["O", 0.7992, 0.4725, 0.5011], ["Zr", 0.6933, 0.8616, 0.5819], ["O", 0.7149, 0.8615, 0.1639], ["Zr", 0.126, 0.3834, 0.0223], ["O", 0.9185, 0.262, 0.4867], ["O", 0.3656, 0.4063, 0.7052], ["O", 0.3633, 0.8289, 0.031], ["O", 0.3027, 0.8014, 0.4065], ["O", 0.6922, 0.7532, 0.9133], ["Zr", 0.7698, 0.2412, 0.7624], ["Zr", 0.6545, 0.4231, 0.4231], ["Zr", 0.4336, 0.2007, 0.4267], ["Zr", 0.9044, 0.195, 0.9956], ["O", 0.9353, 0.1717, 0.8258], ["P", 0.5678, 0.966, 0.8228], ["O", 0.867, 0.9694, 0.5955], ["O", 0.5237, 0.0951, 0.8156], ["O", 0.4904, 0.4907, 0.3394], ["O", 0.351, 0.6519, 0.8376], ["O", 0.4637, 0.8772, 0.7999], ["O", 0.3978, 0.2421, 0.2542], ["Zr", 0.2331, 0.4986, 0.7875], ["O", 0.8077, 0.1039, 0.2915], ["Zr", 0.8516, 0.4844, 0.1363], ["O", 0.1382, 0.7597, 0.0238], ["O", 0.7065, 0.4162, 0.2562]]}, "run_times": ["r²SCAN and HSE06 on the channel's crystal in our DFT code (8 atoms): 8 s on 16 vCPUs (Intel Xeon).", "melt, quench and vibrations of the glass with PET-MAD, 6 runs (107 atoms): 3,050 to 3,135 s each on 4 vCPUs (AMD EPYC).", "r²SCAN relaxation of the glass in our DFT code, 6 runs (107 atoms): 244 to 1,217 s each on 16 vCPUs (AMD EPYC, Intel Xeon).", "levels of the glass in our DFT code, once with HSE06 and twice with dielectric-dependent PBE0, 6 runs (107 atoms): 232 to 484 s each on 16 vCPUs (AMD EPYC, Intel Xeon).", "melt and quench of the insulator on the channel with PET-MAD, 10 runs (287 atoms): 834 to 2,010 s each on 16 vCPUs (AMD EPYC, Intel Xeon).", "r²SCAN relaxation of the stack in our DFT code, 10 runs (383 atoms): 207 to 511 s each on 16 vCPUs (AMD EPYC, Intel Xeon)."]}